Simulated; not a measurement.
{"film": "amorphous In–Ga oxide (In:Ga = 3:1)", "defect": "one added O", "series": "Added O atoms in amorphous In–Ga oxide (In:Ga = 3:1), from site to site", "method": "Plane-wave PAW DFT in our DFT code, at the one k-point (¼, ¼, ¼) and at the film's own fixed lattice. r²SCAN found the structures, with the middle of a smooth cutoff at 330 eV in the searches and then at 540 eV. HSE06, DD-PBE0 and HISS are single points at those structures, at 510 eV. DD-PBE0 has 1/ε∞ = 0.255 of exact exchange, by the film's calculated ε∞, and HISS is a double range-separated hybrid. An even number of electrons was relaxed without spin, and then tested for a lower magnetic state in r²SCAN, but in the hybrids only at a peroxide's saddles with a narrow gap. \"HSE06, relaxed\" is no single point, but has each structure converged again in HSE06. At each charge DFT relaxed starting structures about the site. Where a first round of those gave a form of the wanted sort, with an even number of electrons, a learned potential proposed more. The lowest form of that sort was taken, which needn't be the lowest in the cell. Where hops were searched, it then settled, step by step, into any lower minimum that it reaches with its charge kept, either over less than 0.2 eV or, if that minimum is no hop away, by a way no higher than its lowest hop. The film wasn't annealed about it. At −2 the added O is an oxide ion like the rest, and is taken to be the one that is left over when all O are matched to the perfect film's sites by the least movement. At 0 two O are bonded, as a peroxide. The first starts lay within about 3.5 Å of the chosen O, and were followed wherever they relaxed to. The charge −1, which has one hole within 4.2 Å of the added O, was searched from their forms. A single hole counts as trapped if two atoms have at least 0.45 of its spin in r²SCAN, by Hirshfeld's moments. r²SCAN tends to spread a hole, and to distort the film too little about it. It may find none where a hybrid would, and the hybrids' single points may bind one too weakly. That, or a missed form, would make the correlation energy U too low. So a hole was also relaxed in HSE06 directly, with the metals pushed back from one O near the defect, and the spin set there. It began from r²SCAN's lowest minimum, or from the form with no hole, and r²SCAN's starts may include its result. In \"HSE06, relaxed\", levels and comparisons between sites take the lower of the two forms, unless that hole went over 4.2 Å away. Where it's over 0.1 eV the lower, those comparisons leave out the other methods' values that involve this charge, as a film's means always do. They leave out those values in every method where HSE06's hole didn't stay at the defect, and r²SCAN's lies over 0.2 eV above one that spread or went elsewhere. A formation energy has the Fermi level at the same method's conduction edge, counts O from ½O₂ at rest, and has Kumagai and Oba's correction for a charge's images. A level (q/q′) is the Fermi level at which those charges' lowest forms tie. Unless they say otherwise, levels are counted from the same method's conduction edge in the perfect cell, with its atoms at rest, so a positive one is in the band. The valence edge is that cell's highest filled level, and a level under it means that the holes would rather be in the band. Two charges' forms may lie at different places, and what is calculated from both then includes the energy of that move. The edges are from a 2×2×2 mesh through Γ. Electrons that spread over more than a quarter of the atoms are the band's, and give no value. Atoms' charges and spins, lengths and harmonic wavenumbers are r²SCAN's, the last with all but the defect's own atoms held. A free energy adds the ideal gases, those atoms' modes and an O₂'s spin states, less the chosen O's three modes for each O of the film that those atoms include or replace, and no other change in the film's vibrations or edges. To see whether the glass itself had relaxed, each of r²SCAN's forms was undone and relaxed, which can miss a gain. A form one hop away wasn't, and may include one. It's the end of a hop that was recorded, and others may end lower. In, Ga and Zn count as bonded to O, F or N within 2.65, 2.35 and 2.5 Å, and to Cl within 0.35 more. Two anions are bonded within 2.1 Å, or 2.3 with Cl. A metal's count of O leaves out an added O₂. Its bond to O is broken or made if it passes that length by 0.15 Å on both sides. Coordinates are in Å from the middle of the defect's anions, or from the O that has most of a lone hole, as are a form's distances to the chosen site and to other forms. The film's change leaves out any atom that is added or taken out, with its bonds.", "film's_making": "The film is modelled by 8 cubic, periodic and stoichiometric cells of 180 atoms, with no surface and no hydrogen of their own. A learned potential cooled each from a melt, at 10 K/ps from 1,900 to 700 K, at no pressure. r²SCAN relaxed the cells to zero pressure, though a cube keeps a shear stress of about 1 GPa, and aged them: it put a vacancy (neutral, and +2) or a proton at each O, or a hydride beside each metal atom, relaxed, undid that and relaxed again, and kept any form that was over 0.04 eV lower with no O–O or metal–metal bond. A wider search can still find lower ones. A sputtered or ALD film isn't made so, and its structure may differ.", "known_errors": "At 30 sites of ten such defects in three compositions, r²SCAN's search was repeated with up to twice the starts and other random shakes. Of their 55 forms, 51 kept their energy within 0.05 eV. The other four differed by 0.3 to 0.5 eV (20 to 35% of r²SCAN's mean gap), two each way, so a search can miss a lower form. In cells four times as large, relaxed again in r²SCAN at the lower cutoff and with no new search, 55 formation energies moved by 0.13 eV, and 39 levels by 0.12 (root mean squares; both about 9% of that gap). Those of charged added O, of two holes and of two trapped electrons moved by up to 0.5. At the same structures, 16 r²SCAN levels differed in VASP by 0.04 eV, and 47 formation energies by 0.08 (root mean squares; 3 and 6% of that gap). From each method's conduction edge, 27 two-electron levels of added O, and of N, F or Cl in an O's place, lay on average 0.60 eV higher in r²SCAN than in the RPA with G₀W₀'s edge, and 0.42 higher in HSE06 (20 and 14% of G₀W₀'s gap). DD-PBE0's and HISS's differed from the RPA's by 2 and 4% of it (root mean squares).", "lab_check": "No energy or level of this defect in an amorphous film was compared with a measurement, so those and their trends with composition are unchecked. We found no sound measured energy of a peroxide of In, Ga or Zn. In crystals, the enthalpies of making Li₂O₂, SrO₂ and BaO₂ from their metals' oxides and O₂ were compared with measured ones, at 298 K and with r²SCAN's harmonic modes. HSE06's were too high by 0.29 eV for each added O (a root mean square; 49% of their size), which misses our bar of 0.2 eV, DD-PBE0's by 49%, HISS's by 41% and r²SCAN's by 27%. HSE06's changes between metals were off by 17% of the measured changes, within our bar of 50%. HSE06's gap of amorphous InGaZnO₄ is 21% under measured ones, and DD-PBE0's and HISS's are 8 to 9% over.", "cell": {"atoms": "In54 Ga18 O108", "side_Å": 13.25, "film's_density_g/cm³": 6.51}, "site": "cell 8, site 176, an O that was chosen at random, apart from its cell's others", "cell's_gap_eV": {"r²SCAN": 1.32, "HSE06": 2.29, "DD-PBE0": 3.03, "HISS": 3.22, "HSE06, relaxed": 2.32}, "calculated_static_permittivity_in_the_correction": 15.0, "charges": [{"charge": "0", "starting_structures": "48", "it_is": "a peroxide ion", "bonds": ["O–O at 1.457 Å"], "its_anions": [{"atom": "O", "its_metals_(and_how_many_O_each_has)": "Ga at 2.04 Å (5 O), In at 2.14 Å (6 O)", "Bader_charge_e": -0.7}, {"atom": "O", "its_metals_(and_how_many_O_each_has)": "In at 2.16 Å (6 O), In at 2.32 Å (6 O), In at 2.40 Å (6 O)", "Bader_charge_e": -0.73}], "from_the_chosen_site_Å": 0.32, "film's_change": {"furthest_move": "O by 0.51 Å", "move_over_0.5_Å": "1 O", "bonds_broken": "1 In–O"}, "atoms_within_3.5_Å_xyz": "O -0.15 0.04 -0.71; O 0.15 -0.04 0.71; In -0.87 -1.89 1.14; Ga -0.72 1.92 -1.28; In 1.48 -0.43 -2.02; In -1.47 1.08 1.95; In 1.88 1.59 1.05; O -2.14 1.63 0.05; O 0.68 2.71 -0.28; O -0.07 1.09 -2.85; O 3.01 0.46 -0.37; O 2.30 -1.92 -0.82; O -2.76 -1.05 1.04; O 0.54 1.68 2.70; O -0.74 -0.77 3.05; O -0.78 -3.11 -0.75; O 2.64 -0.20 2.09", "its_own_atoms'_wavenumbers_cm⁻¹": [937, 513, 426, 349, 302, 262], "formation_energy_eV": {"r²SCAN": 0.83, "HSE06": 0.96, "DD-PBE0": 0.95, "HISS": 0.84, "HSE06, relaxed": 0.95}, "to_add_for_a_free_energy_eV": {"against": "0.2 bar of O₂"}}, {"charge": "−1", "starting_structures": "17, of which 10 trapped their charge on other atoms", "its_anions": [{"atom": "O", "its_metals_(and_how_many_O_each_has)": "In at 2.13 Å (5 O), In at 2.14 Å (6 O), In at 2.18 Å (6 O), In at 2.34 Å (6 O)", "Bader_charge_e": -1.21, "spin": 0.13}], "atoms_with_at_least_0.1_of_the_hole's_spin": [{"atom": "O", "its_metals_(and_how_many_O_each_has)": "In at 2.13 Å (6 O), In at 2.15 Å (6 O)", "Bader_charge_e": -0.88, "spin": 0.7, "is_the_defect's_own_atom": false}, {"atom": "O", "its_metals_(and_how_many_O_each_has)": "In at 2.13 Å (5 O), In at 2.14 Å (6 O), In at 2.18 Å (6 O), In at 2.34 Å (6 O)", "Bader_charge_e": -1.21, "spin": 0.13, "from_the_first_Å": 2.39, "is_the_defect's_own_atom": true}, {"atom": "O", "its_metals_(and_how_many_O_each_has)": "In at 2.04 Å (6 O), In at 2.09 Å (6 O), In at 2.22 Å (7 O)", "Bader_charge_e": -1.22, "spin": 0.11, "from_the_first_Å": 2.68, "is_the_defect's_own_atom": false}], "from_the_chosen_site_Å": 4.67, "film's_change": {"furthest_move": "O by 1.17 Å", "move_over_0.5_Å": "4 O and 1 Ga", "bonds_broken": "4 In–O and 2 Ga–O", "bonds_made": "1 In–O and 2 Ga–O"}, "atoms_within_3.5_Å_xyz": "O 0.00 0.00 0.00; In 1.93 0.62 0.66; In -1.26 1.14 -1.29; In 0.74 -1.84 -0.90; In -0.59 -0.58 2.19; O -1.24 1.92 0.69; O 0.86 -2.03 1.37; O 2.28 -0.13 -1.39; O -2.44 -0.72 1.23; O 0.96 0.86 2.58; O -1.29 -0.38 -2.74; O -1.12 -2.76 -0.97; O 0.70 2.59 -1.78", "formation_energy_eV": {"r²SCAN": 0.66, "HSE06": 1.0, "DD-PBE0": 0.67, "HISS": 0.6, "HSE06, relaxed": 0.96}, "of_which_the_images'_correction_in_r²SCAN_eV": 0.06, "the_hole_as_it_relaxed_in_HSE06_directly,_with_that_method's_lengths_and_spins": {"its_anions": [{"atom": "O", "its_metals_(and_how_many_O_each_has)": "In at 2.12 Å (5 O), In at 2.13 Å (6 O), In at 2.16 Å (6 O), In at 2.37 Å (6 O)", "spin": 0.11}], "atoms_with_at_least_0.1_of_the_hole's_spin": [{"atom": "O", "its_metals_(and_how_many_O_each_has)": "In at 2.13 Å (6 O), In at 2.17 Å (6 O)", "spin": 0.79, "is_the_defect's_own_atom": false}, {"atom": "O", "its_metals_(and_how_many_O_each_has)": "In at 2.12 Å (5 O), In at 2.13 Å (6 O), In at 2.16 Å (6 O), In at 2.37 Å (6 O)", "spin": 0.11, "from_the_first_Å": 2.37, "is_the_defect's_own_atom": true}], "from_the_chosen_site_Å": 4.69, "from_the_other_charges'_forms_Å": {"0": 4.6, "−2": 0.4}, "film's_change": {"furthest_move": "O by 1.13 Å", "move_over_0.5_Å": "4 O and 1 Ga", "bonds_broken": "4 In–O and 2 Ga–O", "bonds_made": "1 Ga–O"}, "formation_energy_eV": {"HSE06, relaxed": 0.96}}}, {"charge": "−2", "starting_structures": "39", "it_is": "an oxide ion", "its_anions": [{"atom": "O", "its_metals_(and_how_many_O_each_has)": "In at 2.08 Å (6 O), In at 2.14 Å (6 O), In at 2.25 Å (5 O), In at 2.26 Å (6 O)", "Bader_charge_e": -1.28}], "from_the_chosen_site_Å": 4.98, "film's_change": {"furthest_move": "O by 1.29 Å", "move_over_0.5_Å": "5 O and 1 Ga", "bonds_broken": "4 In–O and 2 Ga–O", "bonds_made": "3 In–O and 1 Ga–O"}, "atoms_within_3.5_Å_xyz": "O 0.00 0.00 0.00; In 0.62 -1.35 -1.46; In 1.76 1.13 0.45; In -1.09 1.50 -1.27; In -0.57 -0.24 2.17; O 0.03 2.62 0.14; O -2.44 -0.36 1.16; O 2.18 0.35 -1.62; O 0.63 -1.98 1.91; O -1.01 -0.13 -2.70; O 1.00 1.22 2.49; O -1.05 -2.55 -1.14; In -2.55 -2.15 0.18; O 3.26 -0.43 0.98", "its_own_atoms'_wavenumbers_cm⁻¹": [540, 450, 388], "formation_energy_eV": {"r²SCAN": -0.09, "HSE06": -0.04, "DD-PBE0": -0.69, "HISS": -0.9, "HSE06, relaxed": -0.11}, "of_which_the_images'_correction_in_r²SCAN_eV": 0.24, "to_add_for_a_free_energy_eV": {"against": "0.2 bar of O₂"}}], "between_the_charges'_forms_in_r²SCAN_Å": {"0 and −1": 4.6, "0 and −2": 4.9, "−1 and −2": 0.4}, "levels_from_the_conduction_edge_eV": {"(0/−2)": {"r²SCAN": -0.46, "HSE06": -0.5, "DD-PBE0": -0.82, "HISS": -0.87, "HSE06, relaxed": -0.53}, "(0/−1)": {"r²SCAN": -0.17, "HSE06": 0.05, "DD-PBE0": -0.28, "HISS": -0.24, "HSE06, relaxed": 0.01}, "(−1/−2)": {"r²SCAN": -0.75, "HSE06": -1.04, "DD-PBE0": -1.36, "HISS": -1.5, "HSE06, relaxed": -1.07}}, "those_levels_over_the_valence_edge_eV": {"(0/−2)": {"r²SCAN": 0.86, "HSE06": 1.79, "DD-PBE0": 2.21, "HISS": 2.36, "HSE06, relaxed": 1.79}, "(0/−1)": {"r²SCAN": 1.15, "HSE06": 2.34, "DD-PBE0": 2.75, "HISS": 2.99, "HSE06, relaxed": 2.33}, "(−1/−2)": {"r²SCAN": 0.58, "HSE06": 1.25, "DD-PBE0": 1.67, "HISS": 1.73, "HSE06, relaxed": 1.25}}, "correlation_energy_U,_the_second_electron's_level_less_the_first's_eV": {"r²SCAN": -0.57, "HSE06": -1.09, "DD-PBE0": -1.08, "HISS": -1.26, "HSE06, relaxed": -1.08}, "stablest_of_these_charges_at_the_conduction_edge,_before_any_hop": {"r²SCAN": "−2", "HSE06": "−2", "DD-PBE0": "−2", "HISS": "−2", "HSE06, relaxed": "−2"}, "those_methods_agree_on_it": true, "notes": ["At charge −2, this is the form into which it settled while its hops were searched, 0.11 eV under the first search's lowest in r²SCAN.", "At charge −1, the film doesn't go back once the defect is undone, but in r²SCAN stays 0.11 eV over where it began.", "At charge −2, the film doesn't go back once the defect is undone, but in r²SCAN stays 0.08 eV over where it began."], "note_on_the_runs": "A run of rough relaxations has up to four, with the time of all and the steps of the longest.", "run_times": ["rough r²SCAN relaxations of a search, in our DFT code, 48 runs (180 to 181 atoms): 189 to 2,177 s each on 4 vCPUs (AMD EPYC, AMD EPYC 9755, Intel Xeon).", "relaxations with a learned potential, and not DFT, 2 runs (181 atoms): 7 to 8 s each on one shared H100.", "r²SCAN relaxation and single point, in our DFT code, 8 runs (180 to 181 atoms): 222 to 430 s each on 8 vCPUs (AMD EPYC, AMD EPYC 9755).", "single points in HSE06, DD-PBE0, HISS, with the search for lower states, in our DFT code, 6 runs (180 to 181 atoms): 48 to 133 s each on one H100.", "HSE06 relaxation and single point, in our DFT code, 8 runs (180 to 181 atoms): 23 to 68 s each on one H100.", "r²SCAN force constants by finite differences, in our DFT code, 4 runs (180 to 181 atoms): 237 to 606 s each on 8 vCPUs (AMD EPYC, AMD EPYC 9755).", "the molecule O₂ in each method, in our DFT code (2 atoms): 43 s on one H200.", "rough r²SCAN relaxations of a search, in our DFT code (180 atoms): 46 s on 8 vCPUs (AMD EPYC).", "single points in r²SCAN, HSE06, DD-PBE0, HISS, with the search for lower states, in our DFT code (180 atoms): 147 s on one H100.", "single points in HSE06, with the search for lower states, in our DFT code (180 atoms): 44 s on one H100."]}